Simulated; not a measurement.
{"formula": "BaGd2O4", "space_group": "Fd-3m", "property": "Mössbauer parameters", "of": {"nucleus": "155Gd"}, "method": {"name": "r²SCAN", "program": "dft", "known_error": "In our tests its isomer shifts missed 17 measured ones by 0.02 mm/s on average, of a range of 0.7."}, "notes": ["The parameters are for atoms at rest. Velocities are for the γ ray of 86.5 keV. The coupling is eQVzz, for the ground level's tabulated quadrupole moment Q of +1270 mb (Stone, IAEA, INDC(NDS)-0833, 2021).", "The isomer shift is against a source in SmPd₃, from the density at the nucleus by a straight line that is fitted to the measured shifts of 17 sites. Thirteen of those sites are in closely related silicides, and none is in an oxide. In our tests on three metals, Vzz was 0.4 to 1.6 times the measured one.", "Spin–orbit coupling is left out, which can move the gradients at and beside Gd. In our tests it moved some heavy elements' by next to nothing, and Bi's in Bi₂Se₃ by over half.", "The gradients are those of the magnetic state, whose order, uneven filling of the orbitals or slight distortion can give a site a gradient or an asymmetry that the structure's symmetry forbids.", "The remaining notes are on the crystal's structure and ground state.", "The gap in r²SCAN is typically 20 to 30% too narrow, by our tests.", "r²SCAN can choose the wrong magnetic order, or give one to a crystal that really has none."], "caution": "The crystal's structure or ground state is in some doubt; see the notes after the results.", "values": {"sites": {"Gd": {"isomer_shift_mm_per_s": 0.52, "quadrupole_coupling_mm_per_s": -9.79, "Vzz_1e21_V_per_m2": -22.2, "asymmetry": 0.0, "Vzz_axis": "along ⟨111⟩"}}}, "structure": {"origin_choice": 2, "cell": {"a": 10.088}, "sites": [["Ba", "8a", 0.125, 0.125, 0.125], ["Gd", "16d", 0.5, 0.5, 0.5], ["O", "32e", 0.2698, 0.2698, 0.2698]], "relaxed_in": "r²SCAN", "starting_structure": "a calculated one from the Open Quantum Materials Database"}, "ground_state": {"method": "r²SCAN", "program": "dft", "energy_above_hull_meV_per_atom": 28, "magnetic_order": "antiferromagnetic"}, "notes_on_the_results": {"notes": ["No hyperfine field is given, since in our tests at Eu and Gd its contact part was 3 to 8 times the whole measured field.", "The remaining notes are on the crystal's structure and ground state.", "The crystal lies 28 meV per atom above another structure of this formula, one from the Materials Project in space group Pnma."]}, "run_times": {"this_property": ["r²SCAN single point with electric field gradients (14 atoms, 6×6×6 k-mesh, spin-polarised): 26 s on 16 vCPUs (AMD EPYC)."]}}